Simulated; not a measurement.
{"formula": "Na2LaHgF8", "space_group": "P-1", "property": "electric field gradients and quadrupole couplings", "method": {"name": "r²SCAN", "program": "dft", "known_error": "These runs use the DFT code's usual PAW data, as the ground state did."}, "notes": ["The gradients are for atoms at rest. Vzz is the tensor's principal value of largest size. A coupling is the size of eQVzz/h, for the isotope's tabulated quadrupole moment Q (Stone, IAEA, INDC(NDS)-0833, 2021). A site's number counts its element's sites in the structure's order.", "Spin–orbit coupling is left out, which can move the gradients at and beside Hg. In our tests it moved some heavy elements' by next to nothing, and Bi's in Bi₂Se₃ by over half.", "We haven't compared a gradient at Hg with measurement, so the known error doesn't cover it.", "The gradients are those of the magnetic state, whose order, uneven filling of the orbitals or slight distortion can give a site a gradient or an asymmetry that the structure's symmetry forbids. Where it makes a site's atoms differ, the largest is given. An NQR line leaves out the hyperfine field of that order, which would split it.", "The remaining notes are on the crystal's structure and ground state.", "r²SCAN can choose the wrong magnetic order, or give one to a crystal that really has none."], "caution": "Some of these results are doubtful; see the notes after them.", "structure": {"cell": {"a": 3.975, "b": 5.477, "c": 7.939, "alpha": 87.86, "beta": 90.05, "gamma": 86.91}, "sites": [["Na", "2i", 0.4951, 0.5033, 0.2582], ["La", "1a", 0, 0, 0], ["Hg", "1b", 0, 0, 0.5], ["F", "2i", 0.0287, 0.2703, 0.7645], ["F", "2i", 0.0453, 0.2128, 0.2768], ["F", "2i", 0.4287, 0.765, 0.4881], ["F", "2i", 0.4959, 0.2445, 0.0283]], "relaxed_in": "r²SCAN", "starting_structure": "a calculated one from the Alexandria database"}, "values": {"sites": {"Na": {"Vzz_1e21_V_per_m2": 0.58, "asymmetry": 0.51, "isotope": "23Na", "quadrupole_coupling_size_MHz": 1.45, "highest_NQR_line_MHz": 0.757}, "La": {"Vzz_1e21_V_per_m2": 12.5, "asymmetry": 0.38, "isotope": "139La", "quadrupole_coupling_size_MHz": 62.4, "highest_NQR_line_MHz": 13.2}, "Hg": {"Vzz_1e21_V_per_m2": -11.5, "asymmetry": 0.54, "Vzz_axis": "at 36° to its shortest bond (to F)", "isotope": "201Hg", "quadrupole_coupling_size_MHz": 108, "highest_NQR_line_MHz": 56.3}, "F1": {"Vzz_1e21_V_per_m2": 1.66, "asymmetry": 0.5}, "F2": {"Vzz_1e21_V_per_m2": 16.2, "asymmetry": 0.12}, "F3": {"Vzz_1e21_V_per_m2": 18.5, "asymmetry": 0.08}, "F4": {"Vzz_1e21_V_per_m2": 1.3, "asymmetry": 0.83}}}, "ground_state": {"method": "r²SCAN", "program": "dft", "energy_above_hull_meV_per_atom": 49, "magnetic_order": "ferromagnetic", "kind_of_order_is_decided_in_this_method": false}, "notes_on_the_results": {"notes": ["Where the asymmetry is near 1, Vzz's sign and axis say little.", "The remaining notes are on the crystal's structure and ground state.", "The magnetic order is undecided, since the lowest states are too close to rank with confidence.", "The gap depends on the order: in r²SCAN and on the same k-points, another state, with opposed spins and no net moment, has a gap that is 0.08 eV wider.", "At its size, the gap in r²SCAN is typically 20 to 40% too narrow, by our tests, and can be under half the real one."]}, "run_times": {"this_property": ["r²SCAN single point with electric field gradients (12 atoms, 240 k-points, spin-polarised): 99 s on 4 vCPUs (Intel Xeon)."]}}